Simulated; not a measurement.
{"formula": "La4FeSn", "space_group": "P-1", "property": "orbital make-up of the electronic states", "method": {"name": "r²SCAN, with Löwdin's projections of the states", "program": "our DFT code", "known_error": "In our tests on 61 crystals, our DFT code and VASP agreed within 0.05 eV on a centre and 1 point on a share nine times in ten, but another choice of orbitals often changes a share by 10 to 60% of itself, and typically moves a centre by 0.1 eV, or by 0.3 for an early metal's d and 0.7 for a metal's p."}, "notes": ["Our DFT code projects the states on free atoms' orbitals, made orthogonal by Löwdin's method, and our own script averages over energy, so counts and shares are approximate.", "A shell's centre is the mean energy of the middle 80% of its filled states, over all its element's atoms, and its marks are the means around their 10% and 90% points. Its count includes its share of the bonds, so a formally empty shell has one too.", "Energies are from the Fermi level, and states are counted down to −12 eV, or −17 for La 5d, Sn 5s and Sn 5p. A shell may have gaps between its marks, so its centre is a mean and needn't be a level. Weight in a distant band can pull a mark far out, and the centre too.", "Densities of states are of both spins, and are converged to about 5%, except beside narrow peaks and in dips. Those at the Fermi level are averaged over about 0.1 eV, so beside a steep edge they take in its tail.", "The rest of the states lies in shells that aren't named, such as most elements' outer s, or in no orbital, as between the atoms. Most metals' empty p shells aren't projected on, so their neighbours' counts and shares take in part of that weight.", "The d shell of La is wide enough to take in part of the neighbours' states, so its weight in the filled states and at the Fermi level can be too high.", "The f shell of La is empty in the free atom, so its count is mixed in from other states, and its weight in the filled states and at the Fermi level depends much on the projection.", "These states are calculated without spin–orbit coupling, which would split Sn 5p.", "The remaining notes are on the crystal's structure and ground state.", "r²SCAN puts the magnetic metals Cr, Fe and Co too low in energy beside many of their compounds, so one that has been made can seem unstable, most of all where that element is among its competing phases.", "r²SCAN can give a metal moments that are too large, or that the real one lacks, and can choose the wrong order."], "caution": "The crystal's structure or ground state is in some doubt; see the notes after the results.", "structure": {"cell": {"a": 6.346, "b": 8.037, "c": 8.64, "alpha": 113.22, "beta": 101.52, "gamma": 101.97}, "sites": [["La", "2i", 0.0333, 0.4146, 0.2323], ["La", "2i", 0.1568, 0.8887, 0.2384], ["La", "2i", 0.3603, 0.301, 0.6277], ["La", "2i", 0.4111, 0.1839, 0.0445], ["Fe", "2i", 0.3054, 0.5014, 0.9989], ["Sn", "2i", 0.2477, 0.8508, 0.6075]], "relaxed_in": "r²SCAN", "starting_structure": "a guess, made by putting other elements into a known structure and scaling its cell"}, "values": {"filled_shells": {"La 5d": {"electrons_per_atom": 2.3, "centre_eV": -1.43, "lower_mark_eV": -3.6, "upper_mark_eV": -0.3}, "La 4f": {"electrons_per_atom": 0.1, "centre_eV": -1.02, "lower_mark_eV": -2.6, "upper_mark_eV": -0.2}, "Fe 3d": {"electrons_per_atom": 6.7, "centre_eV": -2.53, "lower_mark_eV": -3.6, "upper_mark_eV": -0.8}, "Sn 5s": {"electrons_per_atom": 1.4, "centre_eV": -7.11, "lower_mark_eV": -7.3, "upper_mark_eV": -6.4}, "Sn 5p": {"electrons_per_atom": 2.9, "centre_eV": -1.81, "lower_mark_eV": -2.6, "upper_mark_eV": -0.7}}, "states_at_the_fermi_level_per_eV_per_atom": 0.72, "mean_states_per_eV_per_atom_in_ranges_from_the_fermi_level": {"−1.5 to 0 eV": 1.03, "−0.3 to 0 eV": 0.7, "0 to 0.3 eV": 1.03, "0 to 1.5 eV": 1.5}, "shares_at_the_fermi_level_percent": {"La 5d": 63, "Fe 3d": 11, "La 4f": 7, "Sn 5p": 5, "Sn 5s": 1, "the rest": 13}, "states_at_the_fermi_level_per_eV_per_atom_of_its_element": {"La 5d": 0.69, "La 4f": 0.081, "Fe 3d": 0.47, "Sn 5s": 0.023, "Sn 5p": 0.2}}, "ground_state": {"method": "r²SCAN", "program": "our DFT code", "energy_above_hull_meV_per_atom": 95, "magnetic_order": "antiferromagnetic", "kind_of_order_is_decided_in_this_method": false}, "notes_on_the_results": {"notes": ["Within 1.5 eV of the Fermi level the density of states, per eV and atom and averaged over about 0.1 eV, is highest (2.12) at the upper end of that range. Within 1.5 eV of the Fermi level it is lowest (0.69) at −0.10 eV.", "The remaining notes are on the crystal's structure and ground state.", "The crystal's relaxation began in space group C2/c with 12 atoms in the primitive cell, and didn't keep that symmetry.", "The magnetic order is undecided, since the lowest states are too close to rank with confidence."]}, "run_times": {"this_property": ["Our DFT code, r²SCAN single point with density of states (24 atoms, 90 k-points, 495-point k-mesh for the density of states, spin-polarised): 19 min on 16 vCPUs (Intel Xeon)."]}}